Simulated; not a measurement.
{"series": "Al adatoms at steps of Hf", "what_changes": "the step", "about": "These values are gathered from the members' own records, and the series may have further members that aren't given here. A pair of members is compared in the methods that have both. The methods disagree on it if two put it in opposite orders, each by more than any stated margin, and it's otherwise too close to tell if one is within that margin. Signs are counted likewise. A percentage is null where the mean size is within the margin. Agreement between methods doesn't show that they're right.", "quantities": [{"quantity": "barrier for hopping along the step's foot, in eV", "methods_and_checks": ["Plane-wave PAW in the DFT code. Sites and paths were searched on a learned potential that was corrected to each member's first method, and were converged in every semilocal one, while any hybrid's values are single points. The steps lie only four to six rows apart, and wider terraces weren't tried. That, the slab's thinness and its k-mesh can each move a small value by a large part of itself. A barrier for hopping is the highest saddle on the lowest route that was found from the adatom's lowest site to a copy of it, less that site's energy. Against 5 measured barriers along steps, r²SCAN+rVV10's median error is 35% (0.27 eV), and against 10 measured Ehrlich–Schwoebel barriers it is 0.15 eV (120% of their mean size), with 0.68 eV the worst. PBEsol's are 39% and 136%, and RPBE's 30% and 98%. Always guessing the median measured value would err by 18% and 0.05 eV (44%), so both miss our marks. It was noticed afterwards that one measured descent probably counts from a trap at the step's brink. Counted so, r²SCAN+rVV10's median error falls to 0.10 eV (85%), which still misses. Real steps have kinks, at which descent can be easier."], "members": [{"member": "a B step (with a triangular microfacet) of Hf(0001)", "note": "Its own record lists a doubt.", "PBEsol": 0.378, "r²SCAN+rVV10": 0.518, "RPBE": 0.418}, {"member": "an A step (with a square microfacet) of Hf(0001)", "note": "Its own record lists a doubt.", "PBEsol": 0.549, "r²SCAN+rVV10": 0.568, "RPBE": 0.568}], "agreement": {"margin": 0.02, "all methods": {"on_each_member's_sign": {"agree": 2, "disagree": 0}, "on_each_pair's_order": {"agree": 1, "disagree": 0}}, "r²SCAN+rVV10 against PBEsol": {"on_each_member's_sign": {"agree": 2, "disagree": 0}, "on_each_pair's_order": {"agree": 1, "disagree": 0}, "mean_difference": 0.0795, "mean_absolute_difference_as_percent_of_the_mean_size": 17.2, "mean_absolute_difference_in_changes_between_members_as_percent_of_their_mean_size": 70.8}, "RPBE against PBEsol": {"on_each_member's_sign": {"agree": 2, "disagree": 0}, "on_each_pair's_order": {"agree": 1, "disagree": 0}, "mean_difference": 0.0295, "mean_absolute_difference_as_percent_of_the_mean_size": 6.4, "mean_absolute_difference_in_changes_between_members_as_percent_of_their_mean_size": 12.3}}}, {"quantity": "adsorption energy at the step's foot, in eV", "methods_and_checks": ["Plane-wave PAW in the DFT code. Sites and paths were searched on a learned potential that was corrected to each member's first method, and were converged in every semilocal one, while any hybrid's values are single points. The steps lie only four to six rows apart, and wider terraces weren't tried. That, the slab's thinness and its k-mesh can each move a small value by a large part of itself. An adsorption energy is from the clean slab and the free atom, and is negative where the atom binds. Against 26 measured adsorption energies of metal atoms, nearly all on metals, r²SCAN+rVV10's median error is 26% (0.53 eV; always guessing the measured median gives 15%), and it binds too strongly in 21. That misses our mark of 10%."], "members": [{"member": "a B step (with a triangular microfacet) of Hf(0001)", "note": "Its own record lists a doubt.", "PBEsol": -4.499, "r²SCAN+rVV10": -4.623, "RPBE": -3.89}, {"member": "an A step (with a square microfacet) of Hf(0001)", "note": "Its own record lists a doubt.", "PBEsol": -4.438, "r²SCAN+rVV10": -4.528, "RPBE": -3.818}], "agreement": {"margin": 0.02, "all methods": {"on_each_member's_sign": {"agree": 2, "disagree": 0}, "on_each_pair's_order": {"agree": 1, "disagree": 0}}, "r²SCAN+rVV10 against PBEsol": {"on_each_member's_sign": {"agree": 2, "disagree": 0}, "on_each_pair's_order": {"agree": 1, "disagree": 0}, "mean_difference": -0.107, "mean_absolute_difference_as_percent_of_the_mean_size": 2.4, "mean_absolute_difference_in_changes_between_members_as_percent_of_their_mean_size": 55.7}, "RPBE against PBEsol": {"on_each_member's_sign": {"agree": 2, "disagree": 0}, "on_each_pair's_order": {"agree": 1, "disagree": 0}, "mean_difference": 0.614, "mean_absolute_difference_as_percent_of_the_mean_size": 13.8, "mean_absolute_difference_in_changes_between_members_as_percent_of_their_mean_size": 18.0}}}]}